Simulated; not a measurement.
{"formula": "Sc3HfRh4", "space_group": "R-3m", "property": "plasma frequency and Fermi velocity", "method": {"name": "r²SCAN", "program": "The DFT code and BoltzTraP2 26.3.1", "known_error": "In our tests on 28 metals, its plasma frequencies missed the measured ones by 13% in the median and were mostly too high, most of all in the magnets Fe and FeSn, at 1.7 and 2.6 times the measured."}, "notes": ["BoltzTraP2 interpolated the bands from 1248 irreducible k-points. The sums over the Fermi surface are at 300 K, without spin–orbit coupling. The plasma frequency is Drude's, unscreened. All electrons are taken to have one mean free path λ, which isn't calculated. Correlations that make electrons heavier are left out."], "values": {"plasma_frequency_eV": 5.05, "rms_fermi_velocity_1e5_m_per_s": 5.06, "resistivity_times_mean_free_path_1e-16_ohm_m2": 10.8, "lowest_plasma_frequency_eV": 4.98, "highest_plasma_frequency_eV": 5.08, "resistivity_times_mean_free_path_along_best_axis_1e-16_ohm_m2": 10.6, "resistivity_times_mean_free_path_along_worst_axis_1e-16_ohm_m2": 11.1}, "structure": {"cell": {"a": 4.561, "c": 22.34}, "sites": [["Sc", "3a", 0, 0, 0], ["Sc", "6c", 0, 0, 0.2515], ["Hf", "3b", 0, 0, 0.5], ["Rh", "6c", 0, 0, 0.1267], ["Rh", "6c", 0, 0, 0.3766]], "relaxed_in": "r²SCAN", "starting_structure": "a calculated one from the Alexandria database"}, "ground_state": {"method": "r²SCAN", "program": "dft", "energy_above_hull_meV_per_atom": 3, "magnetic_order": "none"}, "notes_on_the_results": {"notes": ["The plasma frequency is 5.08 eV in the ab plane and 4.98 along c, with a root mean square of 5.05. On their own k-mesh, these sums have 0.64 states per eV and atom at the Fermi level.", "The resistivity times λ is 10.6 × 10⁻¹⁶ Ω m² in the ab plane and 11.1 along c, with a harmonic mean of 10.8."]}, "run_times": {"this_property": ["r²SCAN single point with band energies (8 atoms, 392 k-points, bands at 58 k-points): 16 s on 4 vCPUs (AMD EPYC).", "r²SCAN single point with band energies, 6 runs (8 atoms, 392 k-points): from 12 s (bands at 169 k-points) to 30 s (bands at 1,248 k-points) on 16 vCPUs (AMD EPYC), summing to 1.8 min.", "BoltzTraP2, band interpolation and Boltzmann transport, 4 runs (8 atoms): from 6 s (4 bands, 58 irreducible k-points) to 12 s (4 bands, 1,248 irreducible k-points) on 4 vCPUs (Intel Xeon), summing to 33 s.", "Together these used 32 vCPU-minutes."]}}